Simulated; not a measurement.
{"formula": "ZnFeAs2O7", "space_group": "P2_1/c", "property": "refractive index and optical absorption", "method": {"name": "r²SCAN+U by independent particles, moved to HSE06's gap, without excitons, local fields, phonons or spin–orbit coupling", "program": "dft", "known_error": "We have no test on magnets, and in our tests on 54 other crystals with direct gaps over 1.2 eV, it missed the refractive index measured below the gap by 3% on average."}, "notes": ["In a magnet one shift for all transitions is crude, and those within an ion's own shell, which colour many such crystals, are missing.", "The onsets share the error of HSE06's gap. In our tests on 44 magnetic insulators of 3d metals, HSE06 missed the measured gap, mostly an edge of absorption, by 0.7 eV on average, and was usually too wide.", "The remaining notes are on the crystal's structure and ground state.", "In our tests on oxides, the gap in r²SCAN with a U missed measured ones by 0.5 eV on average, and was about as often too wide as too narrow.", "r²SCAN+U can choose the wrong magnetic order, or give one to a crystal that really has none."], "structure": {"cell": {"a": 7.259, "b": 8.601, "c": 9.548, "beta": 114.86}, "sites": [["Zn", "4e", 0.233, 0.0644, 0.1166], ["Fe", "4e", 0.2939, 0.0591, 0.6653], ["As", "4e", 0.0463, 0.7387, 0.7285], ["As", "4e", 0.4814, 0.7319, 0.0372], ["O", "4e", 0.0153, 0.5892, 0.6076], ["O", "4e", 0.0915, 0.5948, 0.162], ["O", "4e", 0.1398, 0.2496, 0.7121], ["O", "4e", 0.2492, 0.6749, 0.8952], ["O", "4e", 0.3575, 0.2422, 0.5481], ["O", "4e", 0.456, 0.5984, 0.6148], ["O", "4e", 0.4785, 0.0816, 0.3418]], "relaxed_in": "r²SCAN+U (U = 2.5 eV on Fe)", "starting_structure": "a calculated one from the Materials Project"}, "values": {"refractive_index_at_long_wavelengths": 1.84, "electronic_permittivity": 3.4, "refractive_index_at_589_nm": 1.88, "refractive_index_at_589_nm_by_polarisation": {"at 47° from c": 1.85, "at 22° from a": 1.89, "along b": 1.9}, "birefringence_at_long_wavelengths": 0.045, "birefringence_at_589_nm": 0.047, "abbe_number": null, "onset_of_direct_absorption_at_1_per_μm_eV": 3.95, "onset_above_band_gap_eV": 1.84, "onset_of_direct_absorption_at_10_per_μm_eV": 5.12, "direct_absorption_at_589_nm_per_μm": 0, "efficiency_of_an_ideal_solar_cell_0.5_μm_thick_by_direct_absorption_percent": 1.0}, "ground_state": {"method": "r²SCAN+U", "program": "dft", "energy_above_hull_meV_per_atom": 19, "magnetic_order": "antiferromagnetic"}, "notes_on_the_results": {"notes": ["Every transition is moved up by 0.63 eV, which makes the least direct gap 2.13 eV, as in HSE06. The band gap in HSE06 is 2.11 eV, and without phonons nothing is absorbed between the two.", "The transition across r²SCAN+U's least direct gap, at Γ, is forbidden or nearly so: its Kane energy 2|p|²/m is under 0.01 eV. The first transition at that point whose mean Kane energy is 1 eV or more lies 2.52 eV higher.", "Direct absorption that is under 1 per μm, but can still matter in a thick piece, begins at the least direct gap of 2.13 eV.", "Some polarisation reaches 1 per μm at 3.86 eV, and at 4.09 eV all of them do, a spread of 0.23 eV. The first polarisation lies along a and the last along b, 90° apart. In between, the strongest absorption falls back to 1.4 per μm, at 4.08 eV.", "Up to 9 eV, the mean ε₂, smoothed by 0.1 eV, has a peak of 2.7 at 7.2 eV.", "The mean index rises by 0.0266 from 656 to 486 nm, for an Abbe number of 33.0, which doesn't count, since the crystal absorbs at or near those wavelengths.", "Sunlight (AM1.5G) offers 12.3 mA/cm² above the band gap of 2.11 eV, of which a film 500 nm thick on a mirror, with no reflection at its front, absorbs 0.6. With only the radiative loss of a perfect absorber with that gap, a film's efficiency would be 1.0%."]}, "run_times": {"this_property": ["HSE06 single point with band energies (44 atoms, 20 k-points, bands at 6 k-points, spin-polarised): 4.8 min on 32 vCPUs (Intel Xeon).", "r²SCAN+U single point with independent-particle optics (44 atoms, 72 k-points, 36-point k-mesh for the optics, 341 bands, k·p interpolation between the k-points, spin-polarised): 6.0 min on 16 vCPUs (Intel Xeon).", "r²SCAN+U single point with independent-particle optics (44 atoms, 72 k-points, 1 k-point for the optics, 80 empty bands, spin-polarised): 6.3 min on 16 vCPUs (Intel Xeon).", "Together these used 5.8 vCPU-hours."]}}